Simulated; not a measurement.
{"formula": "MgPd6Ga5", "space_group": "Cmmm", "property": "Bader charges", "method": {"name": "r²SCAN, with Bader's analysis of the density", "program": "our DFT code", "known_error": "In our tests on over 100 crystals, our DFT code's and VASP's mean charges of an element differed by 0.01 e in the median, and by about 0.3 e at most, in perchlorates, where our DFT code's match a calculation with all the electrons."}, "notes": ["Sites are numbered by element in the order of the structure's list, and are given only where an element's atoms differ by 0.05 e or more.", "A Bader charge is not an oxidation state: in a salt it's usually smaller, and in an alloy it also counts how the atoms share the space.", "Our own script averages the atoms' charges, and gives any maximum of the density on a bond between two like atoms of a non-metal or metalloid to those atoms.", "Electrons between the atoms, as in an electride, count as an atom's unless the density has a maximum there."], "structure": {"cell": {"a": 4.365, "b": 13.12, "c": 6.14}, "sites": [["Mg", "2a", 0, 0, 0], ["Pd", "4l", 0, 0.5, 0.2611], ["Pd", "8n", 0, 0.1733, 0.2524], ["Ga", "2d", 0, 0, 0.5], ["Ga", "4i", 0, 0.3392, 0], ["Ga", "4j", 0, 0.3359, 0.5]], "relaxed_in": "r²SCAN", "starting_structure": "a calculated one from the Alexandria database"}, "values": {"mean_charges_e": {"Mg": 1.62, "Pd": -0.7, "Ga": 0.52}, "charges_of_unlike_sites_e": {"Pd1": -0.8, "Pd2": -0.65, "Ga1": 0.47, "Ga2": 0.45, "Ga3": 0.6}, "mean_basin_volumes_Å3": {"Mg": 5.3, "Pd": 18.0, "Ga": 12.6}}, "ground_state": {"method": "r²SCAN", "program": "our DFT code", "energy_above_hull_meV_per_atom": 56, "magnetic_order": "none"}, "notes_on_the_results": {"notes": ["The remaining notes are on the crystal's structure and ground state.", "The crystal's relaxation began in space group P2/m with 12 atoms in the primitive cell, and ended within 0.03 Å of the higher symmetry of space group Cmmm."]}, "run_times": {"this_property": ["Our DFT code, r²SCAN single point with Bader charges (12 atoms, 480 k-points): 55 s on 4 vCPUs (AMD EPYC)."]}}